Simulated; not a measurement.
{"formula": "PtOF2", "space_group": "Pca2_1", "property": "point defect", "of": {"defect": "interstitial Li"}, "method": {"name": "HSE06 supercell at one k-point, with the atoms held where r²SCAN+rVV10 left them after a search in PBEsol, and corrected for its size", "program": "VASP 6.6.1, with our DFT code for the band gap and the permittivities, and pydefect 0.10.1 for the correction"}, "notes": ["Charges from +1 to −1 were calculated, in a supercell of 64 atoms whose images lie 9.8 Å apart. There, at one mean-value k-point, away from Γ, VASP relaxed six defect structures with PBEsol, and then, with r²SCAN+rVV10, the best at each charge that the defect held. A relaxation stops, often at its first step in the second functional, once it is predicted to gain under 4 meV more in the first or 8 meV in the second, and that gain is counted. One that runs out of steps may have up to 50 meV left. The size correction (after Kumagai and Oba) uses a static permittivity of 4.4 to 8.6 by axis.", "Only its likeliest places were calculated, so a lower one may have been missed. Only the nearest neighbours are listed, so longer bonds may be left out.", "In such a compound of Pt, HSE06's gap may be too wide as well as too narrow, and the levels' depths err with it.", "The remaining notes are on the crystal's structure and ground state.", "With spin–orbit coupling a gap in r²SCAN+rVV10 is usually too narrow, so it needn't be nearer the real one than the gap without."], "caution": "Some of these results are doubtful; see the notes after them.", "values": {"host_band_gap_eV": 2.42, "stable_charges": [1, 0], "further_charges_may_be_stable": true, "transition_levels": [{"charges": "+1/0", "above_valence_band_eV": null, "below_conduction_band_eV": null}]}, "structure": {"cell": {"a": 4.895, "b": 7.478, "c": 4.938}, "sites": [["Pt", "4a", 0.007, 0.1625, 0], ["O", "4a", 0.1461, 0.0721, 0.3508], ["F", "4a", 0.1541, 0.3816, 0.1218], ["F", "4a", 0.1644, 0.7339, 0.1675]], "relaxed_in": "r²SCAN+rVV10", "starting_structure": "a calculated one from the Open Quantum Materials Database"}, "ground_state": {"method": "r²SCAN+rVV10", "program": "our DFT code", "energy_above_hull_meV_per_atom": 40, "magnetic_order": "none"}, "notes_on_the_results": {"notes": ["VASP then ran HSE06 on two of the defect's structures and on the perfect cell, with the atoms held. Those are the states that were stable in r²SCAN or might become so, and the hybrid hasn't tested any other charge. The valence-band top is the perfect cell's highest level, moved by r²SCAN's step from its k-point to the true top, and the gap of 2.4 eV is HSE06's by our DFT code. These values leave out spin–orbit coupling, which narrows the ground state's gap by 0.18 eV.", "As the Fermi level rises through the gap, the defect's charge goes from +1 to 0. (+1/0) isn't settled: at a charge of 0, no state was found that holds its electron, but with a calculated band mass of 2 free-electron masses that would be bound too tightly for a hydrogen-like model. It isn't known whether the defect can turn negative.", "Counting from the valence-band top, the study from r²SCAN+rVV10's energies, in the same gap, has (+1/0) not settled.", "At a charge of +1, it has 4 F at 1.80 to 2.11 Å.", "In HSE06 some of the charge is in a band at a charge of 0, so that state is left out.", "These further numbers aren't settled. A state at a charge of 0 isn't counted, since some of the charge is in a band. If it is counted, then by HSE06's own states, at +1 and 0, (+1/0) lies 0.37 eV below the conduction-band bottom. The energy of so spread an electron depends on the cell. At its one k-point, the perfect crystal's lowest empty level lies 0.09 eV above the conduction-band bottom, and the electron gains up to 0.18 eV by exchange with itself.", "The remaining notes are on the crystal's structure and ground state.", "In our tests on compounds of Rh, Ir, Pd, Pt or Au with oxygen or a halogen, so narrow a gap in r²SCAN+rVV10 was typically 45 to 65% narrower than HSE06's, which may itself be too wide."], "on_the_method": {"known_error": "This sort of defect wasn't checked systematically, but donors' levels deeper than 0.1 eV were 0.3 eV from measured ones on average, and anion vacancies' 0.5 eV."}}, "run_times": {"this_property": ["Our DFT code, r²SCAN single point, 2 runs (16 atoms): 10 s (75 k-points) and 19 s (216 k-points) on 4 vCPUs (AMD EPYC).", "Our DFT code, r²SCAN single point with band energies (16 atoms, 75 k-points, bands at 95 k-points): 14 s on 16 vCPUs (AMD EPYC).", "Our DFT code, r²SCAN single point with band energies (16 atoms, 75 k-points, bands at 28 k-points): 15 s on 4 vCPUs (AMD EPYC).", "Our DFT code, HSE06 single point with band energies (16 atoms, 96 k-points, bands at 1 k-point): 93 s on 16 vCPUs (AMD EPYC).", "Our DFT code, r²SCAN single point with band energies (16 atoms, 96 k-points, bands at 4 k-points): 16 s on 4 vCPUs (AMD EPYC).", "Our DFT code, r²SCAN DFPT Γ-point phonons, permittivity and Born charges with their ground state (16 atoms, 150 k-points, further k-points of its own for the field's response): 90 s on 16 vCPUs (AMD EPYC).", "pydefect, finite-size charge corrections, 8 runs: 2 to 4 s each on 4 vCPUs, summing to 19 s.", "Its runs, timed or not, include those on the perfect crystal, and the semilocal search for the defect's structures."]}}